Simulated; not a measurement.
{"film": "amorphous Ga–Zn oxide (Ga:Zn = 1:1)", "defect": "an oxygen vacancy", "method": "Plane-wave PAW DFT in VASP 6.6.1, with the potentials In_d, Ga_d_GW, Zn, O and H, at 450 eV, in a periodic amorphous cell of about 72 metal atoms, made self-consistent at the one k-point (¼, ¼, ¼). Each run begins with a rough one in PBEsol, which in a charged cell gives a BRMIX warning, as it starts from neutral atoms. Every run is a single point at a structure that r²SCAN relaxed in our DFT code, in a cell that a learned potential had quenched. A defect's structure is a minimum from a search about one site. It needn't be the lowest there, nor its charge the stable one. The cell has one defect for about 100 O, and a uniform background cancels any charge. Its O are matched to the perfect film's by the least movement, which also names any vacant site, and a distance from the defect is from the nearest of that site and its H. r²SCAN and LAK are meta-GGAs, and HSE06 is a screened hybrid. A shift is a core electron's binding energy, as XPS sees it, less its element's mean in the perfect cell. An initial-state shift has no hole, and is that of the depth of r²SCAN's 1s level, for the metals too. A shift with the hole comes from the cost in total energy of taking an electron from one atom's O 1s, In 3d, Ga 2p or Zn 2p shell and out of the cell, while the valence electrons relax, without spin, and the atoms and the other core electrons are held. That cost less the 1s level's depth is set against its mean over eight O, or two atoms of that metal, drawn at random from the perfect cell, and the difference is added to the initial-state shift. A defect's cell is aligned with the perfect one on the levels of the half of the atoms that lie furthest from the defect. The atoms described are any hydroxyl's O, the nearest metal to any H on metal and, where electrons are trapped, the nearby metal or pair of metals whose spheres gain most s electrons in r²SCAN. Beside an H, those must also match the metals that hold the electrons in our DFT code. If that leaves no O or no metal, the most changed one is added, which is that within 4 Å whose 1s level the defect moves most, up or down. In, Ga and Zn count as bonded to O within 2.65, 2.35 and 2.5 Å, and to H within 2.45, 2.2 and 2.25, and H to O within 1.3.", "film's_making": "The film is modelled by 8 cubic, periodic and stoichiometric cells of 162 atoms, with no surface and no hydrogen of their own. A learned potential cooled each from a melt, at 10 K/ps from 1,900 to 700 K, at no pressure. r²SCAN relaxed the cells to zero pressure, though a cube keeps a shear stress of about 1 GPa, and aged them: it put a vacancy (neutral, and +2) or a proton at each O, or a hydride beside each metal atom, relaxed, undid that and relaxed again, and kept any form that was over 0.04 eV lower with no O–O or metal–metal bond. A wider search can still find lower ones. A sputtered or ALD film isn't made so, and its structure may differ.", "known_errors": "An initial-state shift can have the wrong sign beside a defect: in our first 450 or so defects, r²SCAN's hole added 0.4 to 1.0 eV at a hydroxyl, and took 0.3 to 1.0 eV from a metal with trapped electrons, 0.2 ± 0.1 from a hydride's metal and 0.1 ± 0.2 from an O beside a vacancy. Beside a charged defect that was alone, with no free carriers, the shifts would be roughly 0.2 eV higher for each positive charge and lower for each negative one, which can be 100% of them, and that isn't added. The few drawn atoms leave the zero of the shifts with a hole unsure by about 0.04 eV, or 8% of a shift of 0.5 eV. In five defects' cells, a cutoff of 600 eV or four k-points moved r²SCAN's shifts by at most 0.01 eV, or 2% of their mean size. Between gases, such shifts were within about 5% of those of PySCF with all electrons, though each metal had only two or three gases. No larger cell was tried, and no second code has repeated a film.", "lab_check": "Against hydroxyls' measured O 1s shifts in eight crystalline hydroxides and oxyhydroxides, r²SCAN's were 14% (0.16 eV) off on average, mostly too small, which passes our bar of 25%. LAK's and HSE06's were 12% off. In amorphous InGaZnO₄, ZnGa₂O₄ and ZnAl₂O₄, seven separations of O 1s from a metal's line, less the same in that metal's own oxide, were 92% (0.23 eV) off in r²SCAN, which misses that bar, though the sources themselves scatter by 0.1 to 0.3 eV. The shifts of metal–metal bonds in GaSe and InSe had the right sign and were 33% too small, but are too few for a test. No shift at a vacancy or a hydride was checked.", "series": "XPS shifts: oxygen vacancies in amorphous Ga–Zn oxide (Ga:Zn = 1:1)", "cell": {"name": "cell 5, site 148", "atoms_with_no_defect": "Ga36 Zn36 O90", "side_Å": 12.7, "film's_density_g/cm³": 5.17}, "charge": "0", "metals_about_the_vacant_site_in_the_perfect_film": "Ga2Zn", "atoms_within_4_Å_of_the_defect_or_described_below,_by_their_numbers_in_this_cell,_xyz_in_Å": "the vacant site: 0.00 0.00 0.00; Ga 31: 1.01 -0.85 0.66; Ga 4: -1.01 0.60 1.22; O 134: 0.87 -2.53 -0.15; O 160: -1.94 -0.21 -2.13; O 83: 2.85 -0.79 0.26; O 151: -0.16 1.76 2.42; O 78: 2.35 1.88 -0.58; O 139: -2.63 1.59 0.51; O 153: -2.12 -0.47 2.25; O 99: 1.75 -0.88 2.63; O 108: -0.65 3.29 -0.50; Ga 1: -3.03 1.04 -1.32; Ga 11: -0.70 -3.48 -0.45; Zn 48: -0.57 0.52 -3.51; O 92: -2.26 -2.84 0.30; Zn 53: 1.19 3.48 -0.11; Ga 12: -2.15 -2.28 2.03; Zn 37: 1.17 0.80 3.52; Zn 67: 2.05 2.12 -2.45; O 133: 0.24 2.27 -3.08; Ga 16: 3.65 -0.27 -1.33; O 105: 0.85 -0.73 -3.82", "about_this_form": ["The film doesn't go back once this defect is undone, so its changes include a lasting rearrangement."], "atoms": [{"line": "O 1s of atom 133", "is": "the most changed O within 4 Å", "neighbours_(and_how_many_O_each_metal_has)": "Ga at 1.91 Å (4 O), Zn at 1.92 Å (4 O), Zn at 1.98 Å (4 O), Zn at 2.17 Å (4 O)", "from_the_defect_Å": 3.84, "in_the_perfect_film": "Ga at 1.84 Å (4 O), Zn at 1.90 Å (4 O), Zn at 1.96 Å (4 O)", "moved_from_there_Å": 0.47, "initial-state_shift_in_r²SCAN_eV": -0.14, "of_which_the_change_from_the_perfect_film_eV": 0.36, "shift_with_the_hole_eV": {"r²SCAN": -0.22, "LAK": -0.24, "HSE06": -0.25}}, {"line": "Ga 2p of atom 31", "is": "a metal with a share of the trapped electrons", "neighbours": "O at 1.87, 1.89 and 2.10 Å; nearest metal Ga at 2.55 Å", "from_the_defect_Å": 1.47, "in_the_perfect_film": "O at 1.84, 1.84, 1.85 and 1.88 Å; nearest metal Ga at 3.10 Å", "moved_from_there_Å": 0.37, "s_electrons_gained_in_r²SCAN": 0.11, "initial-state_shift_in_r²SCAN_eV": 0.6, "of_which_the_change_from_the_perfect_film_eV": 0.35, "shift_with_the_hole_eV": {"r²SCAN": 0.13, "LAK": 0.17, "HSE06": 0.14}}, {"line": "Ga 2p of atom 4", "is": "a metal with a share of the trapped electrons", "neighbours": "O at 1.85, 1.87 and 2.02 Å; nearest metal Ga at 2.55 Å", "from_the_defect_Å": 1.7, "in_the_perfect_film": "O at 1.83, 1.83, 1.84 and 1.92 Å; nearest metal Ga at 3.10 Å", "moved_from_there_Å": 0.24, "s_electrons_gained_in_r²SCAN": 0.08, "initial-state_shift_in_r²SCAN_eV": 0.56, "of_which_the_change_from_the_perfect_film_eV": 0.18, "shift_with_the_hole_eV": {"r²SCAN": 0.1, "LAK": 0.13, "HSE06": 0.12}}], "other_atoms_within_4_Å": {"columns": "the atom (and its neighbours), its distance from the defect in Å, its initial-state shift in r²SCAN, and the change in that from the perfect film, in eV", "rows": ["O 134 (Ga2Zn) 2.68 0.05 -0.04", "O 160 (Ga2Zn) 2.89 0.25 0.05", "O 83 (Ga3) 2.97 0.25 -0.14", "O 151 (Ga2Zn) 3.00 0.24 -0.12", "O 78 (GaZn2, was Ga2Zn) 3.07 -0.59 -0.27", "O 139 (Ga3Zn) 3.11 1.12 -0.13", "O 153 (Ga2Zn) 3.13 -0.14 -0.20", "O 99 (Ga3Zn, was Ga2Zn) 3.28 0.87 0.33", "O 108 (GaZn2) 3.39 -0.26 0.02", "Ga 1 (4 O) 3.46 0.40 0.04", "Ga 11 (4 O) 3.58 -0.07 -0.06", "Zn 48 (4 O) 3.60 -0.05 0.10", "O 92 (Ga2Zn) 3.64 -0.17 0.12", "Zn 53 (4 O, was 3 O) 3.67 -0.08 -0.77", "Ga 12 (4 O) 3.73 -0.35 -0.09", "Zn 37 (4 O) 3.80 0.30 0.09", "Zn 67 (4 O) 3.83 -0.33 -0.14", "Ga 16 (4 O, was 5 O) 3.90 0.18 0.17", "O 105 (GaZn2) 3.98 -0.38 -0.03"]}, "initial-state_shifts_in_r²SCAN_of_the_cell's_89_O": {"mean_change_from_the_perfect_film_of_the_12_within_4_Å_eV": -0.01, "greatest_eV": {"here": 1.12, "at_the_same_sites_in_the_perfect_film": 1.25}, "number_over_+0.8_eV": {"here": 2, "at_the_same_sites_in_the_perfect_film": 1}}, "mean_seconds_for_one_hole_on_16_vCPUs,_with_the_last_two_starting_from_r²SCAN's_orbitals": {"the start in PBEsol": 252, "r²SCAN": 293, "LAK": 314, "HSE06": 3083}, "run_times": ["r²SCAN ground state, with core levels and field gradients, in VASP, 2 runs (161 to 162 atoms): 576 to 818 s each on 16 vCPUs (AMD EPYC).", "single points with a core hole in r²SCAN, then LAK, then HSE06, in VASP, 3 runs (161 atoms): 2,692 to 6,232 s each on 16 vCPUs (AMD EPYC, Intel Xeon).", "LAK ground state, with core levels and field gradients, in VASP (161 atoms): 499 s on 16 vCPUs (Intel Xeon).", "HSE06 ground state, with core levels and field gradients, in VASP (161 atoms): 3,026 s on 16 vCPUs (Intel Xeon)."]}